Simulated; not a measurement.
{"formula": "C5H10ErNO8", "space_group": "P2_1", "property": "second-order optical susceptibility", "method": {"name": "r²SCAN perturbation theory to third order, for the electrons at low frequency with the ions held, on the structure from r²SCAN+rVV10", "program": "Our DFT code, with our own scripts for the figures over directions", "known_error": "In our tests on 17 crystals with gaps over 1.5 eV in r²SCAN, a main entry was typically 15% from the one measured with infrared light and at worst 3 times it, in NaNO₂, and small entries were far rougher."}, "notes": ["The response has local fields but no excitons, and keeps r²SCAN's own gap, which is about 5.2 eV on its k-mesh, though a mesh can miss the band edges.", "d is half of χ⁽²⁾, in Voigt's notation with x along a, y along b and z normal to both. Symmetry, and Kleinman's at low frequency, gives the entries that aren't listed, and all change sign in the inverted crystal.", "A powder's d is Kurtz and Perry's root mean square over orientations, which ignores phase matching. The largest d is a size, without its sign.", "Miller's ratio is the powder's d over the cube of the mean linear susceptibility.", "The groups that contain hydrogen are held in one orientation here. In a real crystal such groups often turn or are disordered, which can average their share of the effect away.", "The tests that give the known error had no compound of Er.", "The remaining notes are on the crystal's structure and ground state.", "Er is calculated as trivalent, with its 4f electrons held in the core, so their moment and levels are left out. Its PAW file is pslibrary's, regenerated with an added f projector that was set by agreement with VASP.", "The gap in r²SCAN+rVV10 is usually too narrow, but the 4f levels that are left out, above all Pr's and Tb's, can really lie inside a wide gap, and make the real one narrower still."], "structure": {"cell": {"a": 6.555, "b": 7.526, "c": 9.041, "beta": 100.54}, "sites": [["N", "2a", 0.158, -0.0062, 0.1934], ["H", "2a", 0.0654, 0.3958, 0.9852], ["H", "2a", 0.0907, 0.625, 0.9425], ["H", "2a", 0.0625, 0.7916, 0.433], ["H", "2a", 0.1638, 0.4581, 0.8221], ["H", "2a", 0.1582, 0.0558, 0.2967], ["H", "2a", 0.1718, 0.4011, 0.2697], ["H", "2a", 0.2112, 0.8646, 0.2153], ["H", "2a", 0.2574, 0.0578, 0.1348], ["H", "2a", 0.4186, 0.5914, 0.6051], ["H", "2a", 0.3963, 0.8201, 0.0324], ["Er", "2a", 0.3392, 0.0402, 0.7062], ["C", "2a", 0.0279, 0.7343, 0.5371], ["C", "2a", 0.056, 0.4932, 0.8955], ["C", "2a", 0.1511, 0.5437, 0.2457], ["C", "2a", 0.433, 0.4478, 0.5848], ["C", "2a", 0.4957, 0.2526, 0.0285], ["O", "2a", 0.0282, 0.1079, 0.7759], ["O", "2a", 0.112, 0.1164, 0.4756], ["O", "2a", 0.1279, 0.7892, 0.6597], ["O", "2a", 0.311, 0.6347, 0.2407], ["O", "2a", 0.3609, 0.3438, 0.6711], ["O", "2a", 0.3887, 0.1279, 0.9618], ["O", "2a", 0.4777, 0.9006, 0.5209], ["O", "2a", 0.4854, 0.3047, 0.1587]], "relaxed_in": "r²SCAN+rVV10", "starting_structure": "a measured one from the Crystallography Open Database"}, "values": {"powder_d_pm_per_V": 0.24, "largest_d_with_pump_and_harmonic_polarised_alike_pm_per_V": 0.36, "light_polarised_for_that_d": "along b", "d_pm_per_V": {"d22": -0.36, "d23": 0.22, "d16": 0.16, "d14": -0.15}, "refractive_indices_for_light_polarised": {"at θ = 35° from z and φ = 0° from x": 1.607, "along b": 1.609, "at θ = 55° from z and φ = 180° from x": 1.645}, "miller_ratio_pm_per_V": 0.055}, "ground_state": {"method": "r²SCAN+rVV10", "program": "our DFT code", "energy_above_hull_meV_per_atom": 120, "magnetic_order_without_4f_moments": "none"}, "run_times": {"this_property": ["Our DFT code, r²SCAN DFPT Raman tensors and χ⁽²⁾ with their ground state (50 atoms, 12 k-points, 4×4×4 k-mesh for the field's response in a reduced basis): 42 min on 16 vCPUs (Intel Xeon)."]}}